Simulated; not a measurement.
{"formula": "Sc4Zr2S9", "space_group": "P-3c1", "property": "plasma frequency and Fermi velocity", "method": {"name": "r²SCAN", "program": "The DFT code and BoltzTraP2 26.3.1", "known_error": "In our tests on 28 metals, its plasma frequencies missed the measured ones by 13% in the median and were mostly too high, most of all in the magnets Fe and FeSn, at 1.7 and 2.6 times the measured."}, "notes": ["BoltzTraP2 interpolated the bands from 303 irreducible k-points. The sums over the Fermi surface are at 300 K, without spin–orbit coupling. The plasma frequency is Drude's, unscreened. All electrons are taken to have one mean free path λ, which isn't calculated. Correlations that make electrons heavier are left out."], "values": {"plasma_frequency_eV": 0.92, "rms_fermi_velocity_1e5_m_per_s": 1.62, "resistivity_times_mean_free_path_1e-16_ohm_m2": 101, "lowest_plasma_frequency_eV": 0.88, "highest_plasma_frequency_eV": 1.0, "resistivity_times_mean_free_path_along_best_axis_1e-16_ohm_m2": 100, "resistivity_times_mean_free_path_along_worst_axis_1e-16_ohm_m2": 101}, "structure": {"cell": {"a": 6.452, "c": 17.697}, "sites": [["Sc", "4d", "1/3", "2/3", 0.0137], ["Sc", "4d", "1/3", "2/3", 0.3251], ["Zr", "4c", 0, 0, 0.1627], ["S", "6f", 0.3213, 0, 0.25], ["S", "12g", 0.0242, 0.3536, 0.9174]], "relaxed_in": "r²SCAN", "starting_structure": "a calculated one from the Alexandria database"}, "ground_state": {"method": "r²SCAN", "program": "dft", "energy_above_hull_meV_per_atom": 69, "magnetic_order": "none"}, "notes_on_the_results": {"notes": ["The plasma frequency is 0.88 eV in the ab plane and 1.00 along c, with a root mean square of 0.92. On their own k-mesh, these sums have 0.26 states per eV and atom at the Fermi level.", "The resistivity times λ is 100 × 10⁻¹⁶ Ω m² in the ab plane and 101 along c, with a harmonic mean of 101.", "The remaining notes are on the crystal's structure and ground state.", "The ground state's Fermi level lies about 0.5 eV above a gap of about 1.4 eV, with 4 electrons between them for every 30 atoms."]}, "run_times": {"this_property": ["r²SCAN single point with band energies, 7 runs (30 atoms, 72 k-points): from 18 s (bands at 100 k-points) to 83 s (bands at 303 k-points) on 16 vCPUs, summing to 6.0 min.", "BoltzTraP2, band interpolation and Boltzmann transport, 4 runs (30 atoms, 7 bands): from 2 s (50 irreducible k-points) to 3 s (19 irreducible k-points) on 4 vCPUs (AMD EPYC), summing to 9 s.", "Together these used 96 vCPU-minutes."]}}